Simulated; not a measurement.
{"formula": "Rb2BiInTe4", "space_group": "I-42m", "property": "refractive index and optical absorption", "method": {"name": "r²SCAN+rVV10 by independent particles, moved to HSE06's gap, without excitons, local fields, phonons or spin–orbit coupling", "program": "dft", "known_error": "In our tests on 54 crystals with direct gaps over 1.2 eV, it missed the refractive index measured below the gap by 3% on average, while Abbe numbers were about a quarter too high, and absorption near the edge was often only half the measured."}, "notes": ["If p, d or f levels of Bi and Te form a band edge, spin–orbit coupling mixes them, which can brighten a weak or forbidden transition, though not one that parity forbids.", "The onsets share the error of HSE06's gap. In our tests on 56 compounds of Tl, Pb or Bi, HSE06 without spin–orbit coupling missed the measured gap by 0.5 eV on average, and was usually too wide.", "Coordinates of k are in the reciprocal axes of the conventional cell.", "The remaining notes are on the crystal's structure and ground state.", "Without spin–orbit coupling, the gap in r²SCAN+rVV10 of a compound of Pb, Bi or Po can be far wider than the real one, as it is in PbTe and Bi₂Te₃.", "With spin–orbit coupling a gap in r²SCAN+rVV10 is usually too narrow, so it needn't be nearer the real one than the gap without."], "caution": "Some of these results are doubtful; see the notes after them.", "values": {"refractive_index_at_long_wavelengths": 2.95, "electronic_permittivity": 8.7, "refractive_index_at_589_nm": 3.09, "refractive_index_at_589_nm_by_polarisation": {"across c": 2.95, "along c": 3.35}, "birefringence_at_long_wavelengths": 0.501, "birefringence_at_589_nm": 0.399, "abbe_number": null, "onset_of_direct_absorption_at_1_per_μm_eV": 1.76, "onset_above_band_gap_eV": 0.71, "onset_of_direct_absorption_at_10_per_μm_eV": 1.87, "direct_absorption_at_589_nm_per_μm": 24, "efficiency_of_an_ideal_solar_cell_0.5_μm_thick_by_direct_absorption_percent": 14.1}, "structure": {"cell": {"a": 8.82, "c": 7.652}, "sites": [["Rb", "4c", 0, 0.5, 0], ["Bi", "2a", 0, 0, 0], ["In", "2b", 0, 0, 0.5], ["Te", "8i", 0.1787, 0.1787, 0.2698]], "relaxed_in": "r²SCAN+rVV10", "starting_structure": "a calculated one from the Alexandria database"}, "ground_state": {"method": "r²SCAN+rVV10", "program": "dft", "energy_above_hull_meV_per_atom": 51, "magnetic_order": "none"}, "notes_on_the_results": {"notes": ["Every transition is moved up by 0.25 eV, which makes the least direct gap 1.76 eV, as in HSE06. The band gap in HSE06 is 1.05 eV, and without phonons nothing is absorbed between the two.", "The transition across r²SCAN+rVV10's least direct gap, at the zone-boundary point k = (0.5, 0, 0.5), is weak: its Kane energy 2|p|²/m is 0.83 eV, as a mean over polarisations (0.72 across c and 1.0 along c). The first transition at that point whose mean Kane energy is 1 eV or more lies 1.40 eV higher.", "Up to 9 eV, the mean ε₂, smoothed by 0.1 eV, has peaks of 7.8 at 2.0 eV, 12 at 3.0 eV and 7.9 at 5.7 eV.", "Light of 589 nm lies above the direct gap, so the index there is the real part of a complex one, which we haven't tested and which can change fast with the wavelength. The mean index doesn't rise from 656 nm to 486, where it is 4.26 and 3.62, so it has no Abbe number.", "Sunlight (AM1.5G) offers 45.4 mA/cm² above the band gap of 1.05 eV, of which a film 500 nm thick on a mirror, with no reflection at its front, absorbs 20.6 by direct transitions. With only the radiative loss of a perfect absorber with that gap, a film's efficiency would be 14.1%. With so indirect a gap a real film also absorbs with a phonon's help, as silicon does, and could be far more efficient.", "Spin–orbit coupling, which is left out, narrows the least direct gap by 0.32 eV, and may move the onsets by as much. A solar cell's efficiency could be far from this one."]}, "run_times": {"this_property": ["HSE06 single point with band energies (8 atoms, 45 k-points, bands at 4 k-points): 29 s on 16 vCPUs (Intel Xeon).", "r²SCAN+rVV10 single point with independent-particle optics (8 atoms, 5×5×5 k-mesh, 106 bands, k·p interpolation between the k-points): 70 s on 4 vCPUs (Intel Xeon).", "r²SCAN+rVV10 single point with independent-particle optics (8 atoms, 5×5×5 k-mesh, 1 k-point for the optics, 18 empty bands): 38 s on 4 vCPUs (Intel Xeon).", "Together these used 15 vCPU-minutes."]}}